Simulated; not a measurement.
{"formula": "AlBr3", "space_group": "P2_1/c", "property": "relaxed structure and ground state", "method": {"name": "OFR2", "program": "VASP 6.6.1", "in_general": "The crystal is relaxed with density functional theory in VASP, a plane-wave PAW code, using OFR2, a meta-GGA functional that takes the density's Laplacian in place of the orbitals' kinetic energy, with spin. DFT starts from a learned potential's guess (PET-MAD or PET-OMat) where that lies near the starting structure, and from the starting structure too where the guess goes far. A few collinear magnetic orders are tried wherever a moment survives, and the relaxation keeps the starting symmetry unless such an order lowers it. All this is at 0 K, for perfectly ordered crystals, without zero-point energy, spin–orbit coupling, a Hubbard U or long-range dispersion forces. VASP gives the energies, forces and stresses, and our own optimiser moves the atoms and the cell, with the stress corrected for the finite cutoff. In our tests 14 of 17 magnets with up to four atoms gave a result, for 4 to 38 core-hours each, and most larger ones hadn't after three hours on 16 CPUs. Its stress missed its energy's slope by enough to move the volumes of elemental H, Mn and Fe by 4 to 5%, and its forces on Zr were noisy by up to 0.08 eV/Å. Two elements that it doesn't take here converged in it to energies that seem too low by over 0.1 eV per atom, and a compound could do the same.", "caveats": ["In our tests this functional took one or more elements, which it isn't run on, to energies that seem too low by over 0.1 eV per atom. A compound could do the same."]}, "structure": {"cell": {"a": 7.394, "b": 6.972, "c": 10.124, "beta": 96.67}, "sites": [["Al", "4e", 0.2016, 0.0943, 0.0489], ["Br", "4e", 0.0795, 0.5704, 0.3486], ["Br", "4e", 0.2515, 0.0965, 0.5062], ["Br", "4e", 0.412, 0.5864, 0.6687]], "relaxed_in": "OFR2", "starting_structure": "a measured one from the Crystallography Open Database", "before_relaxation": {"space_group": "P2_1/c", "cell": {"a": 7.525, "b": 7.095, "c": 10.301, "beta": 96.45}, "sites": [["Al", "4e", 0.1975, 0.0918, 0.0508], ["Br", "4e", 0.0815, 0.5686, 0.3537], ["Br", "4e", 0.2499, 0.1075, 0.5096], ["Br", "4e", 0.4007, 0.5847, 0.6676]]}}, "values": {"volume_Å3_per_atom": 32.4, "density_g_per_cm3": 3.42, "formation_energy_eV_per_atom": -1.11, "band_gap_eV": 4.13, "least_direct_gap_eV": 4.13, "magnetic_order": "none"}, "measured": ["Measured at 293 K: a = 7.525 Å, b = 7.095 Å, c = 10.301 Å and β = 96.45° (Acta Chemica Scandinavica, 1997; COD 1557154). The relaxed volume is 5.2% smaller. In the measured cell, the relaxed fractional coordinates put every atom within 0.09 Å of its measured place."], "notes_on_the_results": {"notes": ["Relaxed AlBr₃: space group P2_1/c, 16 atoms in the primitive cell, 32.40 Å³ per atom, 3.42 g/cm³", "Neighbours: Al has 4 Br (2 at 2.24, 1 at 2.41 and 1 at 2.43 Å) [AlBr₄ tetrahedron, angles 94 to 122°]. Br1 has 2 Al at 2.41 and 2.43 Å (86° apart). Br2 has 1 Al at 2.24 Å. Br3 has 1 Al at 2.24 Å. The shortest Al–Al distance is 3.30 Å.", "The strongest bonds, judged by their lengths, form separate Al₂Br₆ groups, and the shortest contact between those is Al–Br at 3.81 Å.", "Formation energy: −1.110 eV per atom, from fcc Al (space group Fm-3m) and solid Br₂ (space group Cmce).", "Magnetism: no moments survive from a start with parallel spins.", "Band gap (OFR2): 4.13 eV, direct, at Γ."]}, "run_times": {"this_calculation": ["VASP, OFR2 single point (16 atoms, 12 k-points, spin-polarised, light settings): 11 min on 4 vCPUs (AMD EPYC).", "The learned potential PET-OMat, finite-difference Hessian to precondition DFT's relaxation, 2 runs (16 atoms): 8 to 14 s each on 4 vCPUs (Intel Xeon).", "VASP, OFR2 relaxation, 2 runs (16 atoms): 9.9 min (48 k-points, 3 steps) and 14 min (12 k-points, 5 steps) on 16 vCPUs (AMD EPYC).", "VASP, OFR2 single point with band energies (16 atoms, 18 k-points, bands at 68 k-points): 5.7 min on 16 vCPUs (AMD EPYC).", "Together these used 8.7 vCPU-hours."]}}